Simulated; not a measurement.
{"formula": "Y6Zn5Ge", "space_group": "Cmmm", "property": "Bader charges", "method": {"name": "r²SCAN, with Bader's analysis of the density", "program": "our DFT code", "known_error": "In our tests on over 100 crystals, our DFT code's and VASP's mean charges of an element differed by 0.01 e in the median, and by about 0.3 e at most, in perchlorates, where our DFT code's match a calculation with all the electrons."}, "notes": ["Sites are numbered by element in the order of the structure's list, and are given only where an element's atoms differ by 0.05 e or more.", "A Bader charge is not an oxidation state: in a salt it's usually smaller, and in an alloy it also counts how the atoms share the space.", "Our own script averages the atoms' charges, and gives any maximum of the density on a bond between two like atoms of a non-metal or metalloid to those atoms.", "Electrons between the atoms, as in an electride, count as an atom's unless the density has a maximum there."], "values": {"mean_charges_e": {"Y": 1.49, "Zn": -1.39, "Ge": -1.97}, "charges_of_unlike_sites_e": {"Zn1": -1.4, "Zn2": -1.44, "Zn3": -1.33}, "mean_basin_volumes_Å3": {"Y": 17.4, "Zn": 26.8, "Ge": 32.0}}, "structure": {"cell": {"a": 5.021, "b": 15.191, "c": 7.093}, "sites": [["Y", "4k", 0, 0, 0.2532], ["Y", "8n", 0, 0.3344, 0.2485], ["Zn", "2b", 0.5, 0, 0], ["Zn", "4i", 0, 0.1672, 0], ["Zn", "4j", 0, 0.1783, 0.5], ["Ge", "2c", 0.5, 0, 0.5]], "relaxed_in": "r²SCAN", "starting_structure": "a calculated one from the Alexandria database"}, "ground_state": {"method": "r²SCAN", "program": "our DFT code", "energy_above_hull_meV_per_atom": 45, "magnetic_order": "none"}, "run_times": {"this_property": ["Our DFT code, r²SCAN single point with Bader charges (12 atoms, 320 k-points): 46 s on 4 vCPUs (AMD EPYC)."]}}